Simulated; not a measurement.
{"formula": "CaMgSn", "space_group": "P2_1/m", "property": "band gap", "method": {"name": "HSE06, without phonons or spin–orbit coupling, but for the values that name the coupling", "program": "dft", "known_error": "In our tests on 27 semiconductors to which it gave under 1 eV, HSE06 missed the measured gap by 0.2 eV on average."}, "notes": ["The change that spin–orbit coupling makes to the gap is from HSE06 made self-consistent with it.", "The gap with the coupling is the one to compare with measurement.", "In our tests on 16 gaps under 4 eV, HSE06 with the coupling was 0.2 eV narrower than measured on average, and it can be 1 eV narrower in an ionic crystal.", "The remaining notes are on the crystal's structure and ground state.", "The ground state's two gaps alone don't show whether spin–orbit coupling has inverted the bands."], "caution": "Some of these results are doubtful; see the notes after them.", "values": {"band_gap_eV": 0.27, "gap_type": "direct", "valence_top_at": "Γ", "conduction_bottom_at": "Γ", "least_direct_gap_eV": 0.27, "band_gap_with_spin_orbit_eV": 0.13, "least_direct_gap_with_spin_orbit_eV": 0.13}, "structure": {"cell": {"a": 7.737, "b": 4.695, "c": 13.335, "beta": 90.11}, "sites": [["Ca", "2e", 0.0104, 0.25, 0.2966], ["Ca", "2e", 0.5219, 0.25, 0.3769], ["Ca", "2e", 0.655, 0.25, 0.0856], ["Mg", "2e", 0.0102, 0.25, 0.9072], ["Mg", "2e", 0.1485, 0.25, 0.5405], ["Mg", "2e", 0.6479, 0.25, 0.7919], ["Sn", "2e", 0.2336, 0.25, 0.0886], ["Sn", "2e", 0.2743, 0.25, 0.7498], ["Sn", "2e", 0.7659, 0.25, 0.5791]], "relaxed_in": "r²SCAN", "starting_structure": "a calculated one from the Alexandria database"}, "ground_state": {"method": "r²SCAN", "program": "dft", "energy_above_hull_meV_per_atom": 0, "band_gap_eV": 0.19, "band_gap_with_spin_orbit_eV": 0.07, "magnetic_order": "none"}, "notes_on_the_results": {"notes": ["In so narrow a gap the coupling may have inverted the bands, which this calculation doesn't check."]}, "run_times": {"this_property": ["HSE06 single point with band energies, 6 runs (18 atoms, 30 k-points): from 23 s (bands at 7 k-points) to 30 s (bands at 5 k-points) on 32 vCPUs (AMD EPYC), summing to 2.8 min.", "HSE06 single point with band energies, 4 runs (18 atoms, 8 k-points): from 17 s to 29 s (both of those: bands at 5 k-points) on 16 vCPUs (AMD EPYC), summing to 93 s.", "HSE06+SOC single point (18 atoms, 30 k-points): 2.2 min on 32 vCPUs (AMD EPYC).", "HSE06+SOC single point with band energies, 2 runs (18 atoms, 30 k-points, bands at 7 k-points): 9.1 to 11 min each on 8 vCPUs (AMD EPYC).", "Together these used 5.7 vCPU-hours."]}}